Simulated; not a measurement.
{"formula": "Pd7AgAu4", "space_group": "P-1", "property": "Bader charges", "method": {"name": "r²SCAN, with Bader's analysis of the density", "program": "our DFT code", "known_error": "In our tests on over 100 crystals, our DFT code's and VASP's mean charges of an element differed by 0.01 e in the median, and by about 0.3 e at most, in perchlorates, where our DFT code's match a calculation with all the electrons."}, "notes": ["A Bader charge is not an oxidation state: in a salt it's usually smaller, and in an alloy it also counts how the atoms share the space.", "Our own script averages the atoms' charges, and gives any maximum of the density on a bond between two like atoms of a non-metal or metalloid to those atoms.", "Electrons between the atoms, as in an electride, count as an atom's unless the density has a maximum there.", "The values leave out spin–orbit coupling."], "caution": "The crystal's structure or ground state is in some doubt; see the notes after the results.", "values": {"mean_charges_e": {"Pd": 0.03, "Ag": 0.19, "Au": -0.1}, "mean_basin_volumes_Å3": {"Pd": 15.3, "Ag": 15.0, "Au": 17.2}}, "structure": {"cell": {"a": 4.907, "b": 5.627, "c": 7.462, "alpha": 100.71, "beta": 108.67, "gamma": 90.16}, "sites": [["Pd", "1a", 0, 0, 0], ["Pd", "2i", 0.1684, 0.4168, 0.6681], ["Pd", "2i", 0.3325, 0.8328, 0.3313], ["Pd", "2i", 0.4996, 0.7502, 0.0013], ["Ag", "1c", 0, 0.5, 0], ["Au", "2i", 0.169, 0.9196, 0.6694], ["Au", "2i", 0.3325, 0.3338, 0.3318]], "relaxed_in": "r²SCAN", "starting_structure": "a calculated one from the Alexandria database"}, "ground_state": {"method": "r²SCAN", "program": "our DFT code", "energy_above_hull_meV_per_atom": 10, "magnetic_order": "ferromagnetic", "kind_of_order_is_decided_in_this_method": false}, "notes_on_the_results": {"notes": ["The remaining notes are on the crystal's structure and ground state.", "DFT often gives a metal weak moments that the real one lacks, so this one's may not be real.", "The moments vanish in a run with spin–orbit coupling, so the magnetic order that is given may exist only without it."]}, "run_times": {"this_property": ["Our DFT code, r²SCAN single point with Bader charges (12 atoms, 480 k-points, spin-polarised): 2.8 min on 16 vCPUs (Intel Xeon)."]}}